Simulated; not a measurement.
{"formula": "NaRhZrO4", "space_group": "Imma", "property": "point defect", "of": {"defect": "Mg on Na's site"}, "method": {"name": "DD-RSH-CAM supercell at one k-point, with the atoms held where r²SCAN left them after a search in PBEsol, and corrected for its size", "program": "VASP 6.6.1, with our DFT code for the band gap and the permittivities, and pydefect 0.10.1 for the correction", "known_error": "Seventeen donors' levels were 0.19 eV from measured ones on average, but the six deeper than 0.1 eV were 0.4 off and the worst 1.7."}, "notes": ["Charges from +1 to −3 were calculated, in a supercell of 84 atoms whose images lie 10.7 Å apart. There, at one mean-value k-point, away from Γ, VASP relaxed 20 defect structures with PBEsol, and then, with r²SCAN, the best at each charge that the defect held. A relaxation stops, often at its first step in the second functional, once it is predicted to gain under 4 meV more in the first or 8 meV in the second, and that gain is counted. One that runs out of steps may have up to 50 meV left. The size correction (after Kumagai and Oba) uses a static permittivity of 17 to 20 by axis.", "The remaining notes are on the crystal's structure and ground state.", "In our tests on compounds of Rh, Ir, Pd, Pt or Au with oxygen or a halogen, the gap in r²SCAN was typically 30 to 50% narrower than HSE06's, which may itself be too wide."], "caution": "Some of these results are doubtful; see the notes after them.", "values": {"host_band_gap_eV": 4.73, "stable_charges": null, "transition_levels": [{"charges": "+1/0", "above_valence_band_eV": 2.83, "below_conduction_band_eV": 1.91}, {"charges": "0/-3", "above_valence_band_eV": null, "below_conduction_band_eV": null}]}, "structure": {"cell": {"a": 6.469, "b": 6.528, "c": 8.451}, "sites": [["Na", "4e", 0, 0.25, 0.6178], ["Rh", "4c", 0.25, 0.25, 0.25], ["Zr", "4a", 0, 0, 0], ["O", "8h", 0, 0.0485, 0.2469], ["O", "8i", 0.2067, 0.25, 0.0043]], "relaxed_in": "r²SCAN", "starting_structure": "a calculated one from the Alexandria database"}, "ground_state": {"method": "r²SCAN", "program": "our DFT code", "energy_above_hull_meV_per_atom": 107, "magnetic_order": "none"}, "notes_on_the_results": {"notes": ["VASP then ran DD-RSH-CAM on five of the defect's structures and on the perfect cell, with the atoms held. Those are the states that were stable in r²SCAN or might become so, and the hybrid hasn't tested any other charge. The valence-band top is the perfect cell's highest level, moved by r²SCAN's step from its k-point to the true top, and the gap of 4.7 eV is DD-RSH-CAM's by our DFT code. DD-RSH-CAM's share of exact exchange falls from 100% at short range to 21% at long range, which is the inverse of the crystal's electronic permittivity, and is half way between at 0.4 Å. Where a band edge is made of d levels whose shell isn't full, DD-RSH-CAM's gap can be far too wide: by 1 to 3 eV in the monoxides from MnO to NiO (Liu et al., 2020, J. Phys.: Condens. Matter 32, 015502). In our tests it is 0.7 eV too wide in TiO₂, whose shell is empty, and in LiCoO₂, whose cobalt has no moment, it is 6.5 eV where HSE06 gives 4.2.", "The study in r²SCAN has these doubts. At a charge of −2, but for the move of the conduction-band bottom to HSE06's, electrons are bound hardly more deeply than in the perfect crystal, if at all, and may lie on the host. So that charge isn't counted. The closed shell at a charge of −1 came out unstable beside a stable open one, from whose structure it wasn't started. So a lower form or spin of it may have been missed, and its energy and levels aren't settled. Whether a charge more negative than −1 is stable isn't known, since that turns on an energy that this method can't give. The hybrid ran only on its structures, so a level beside a charge of −1 and −2 isn't settled here either.", "As the Fermi level rises through the gap, the defect's charge seems to go from +1 to 0, then −3. (+1/0) lies 2.83 eV above the valence-band top and 1.91 eV below the conduction-band bottom. (0/−3) isn't settled, and came out 3.23 eV above the valence-band top and 1.50 eV below the conduction-band bottom. It takes more than one electron at once (negative U), and there the charge −1 lies 0.76 eV higher and −2 lies 0.25 eV higher.", "Counting from the valence-band top, the study from r²SCAN's energies, in HSE06's gap of 3.1 eV, has (+1/0) at 1.96 eV; (0/−2) at 2.03 eV; (−2/−3) at 2.21 eV. That puts (+1/0) 1.12 eV, (0/−2) 1.05 eV and (−2/−3) 0.87 eV below HSE06's conduction-band bottom. Not all of that study's levels are settled.", "At a charge of +1, it has 4 O at 1.98 to 2.06 Å, where Na had 4 O at 2.16 to 2.26 Å. At a charge of 0, with one unpaired electron and 79% of the atoms' spin on one Rh, it has 4 O at 1.97 to 2.03 Å, where Na had 4 O at 2.16 to 2.26 Å. At a charge of −3, with two unpaired electrons and 79% of the atoms' spin on two Rh, it has 4 O at 1.97 Å, where Na had 4 O at 2.16 to 2.26 Å, and 2 O atoms have moved 0.9 to 1.0 Å off their sites.", "Each charge's spin was chosen at a k-point that splits degenerate levels, and in PBEsol unless another came close there, so a higher one may be the true one. This Mg has its usual valence at a charge of +1, so at −3 the last electrons may be trapped on the host's atoms beside it. Only the nearest neighbours are listed, so longer bonds may be left out."]}, "run_times": {"this_property": ["Our DFT code, r²SCAN DFPT permittivity and Born charges with their ground state (14 atoms, 96 k-points, further k-points of its own for the field's response): 16 s on 16 vCPUs (Intel Xeon).", "Our DFT code, RPA@r²SCAN dielectric matrix at one q-point with its ground state (14 atoms, 4 k-points, 744 empty bands, 150 eV screening cutoff): 21 s on 16 vCPUs (Intel Xeon).", "Our DFT code, DD-RSH-CAM single point (14 atoms, 4×4×4 k-mesh): 46 s on 16 vCPUs (Intel Xeon).", "Our DFT code, DD-RSH-CAM's screened stand-in single point with band energies (14 atoms, 4×4×4 k-mesh, bands at 4 k-points): 90 s on 16 vCPUs (Intel Xeon).", "Our DFT code, r²SCAN single point (14 atoms, 4×4×4 k-mesh): 6 s on 4 vCPUs (Intel Xeon).", "Our DFT code, HSE06 single point with band energies (14 atoms, 4×4×4 k-mesh, bands at 4 k-points): 80 s on 16 vCPUs (Intel Xeon).", "Our DFT code, r²SCAN single point with band energies (14 atoms, 5×5×5 k-mesh, bands at 4 k-points): 10 s on 4 vCPUs (Intel Xeon).", "Our DFT code, r²SCAN DFPT Γ-point phonons, permittivity and Born charges with their ground state (14 atoms, 96 k-points, further k-points of its own for the field's response): 65 s on 16 vCPUs (Intel Xeon).", "pydefect, finite-size charge corrections, 25 runs: 2 to 3 s each on 4 vCPUs (AMD EPYC), summing to 68 s.", "Its runs, timed or not, include those on the perfect crystal, and the semilocal search for the defect's structures."]}}